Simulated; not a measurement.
{"formula": "TaNbSi", "space_group": "Fmmm", "property": "optical response and colour of a metal", "method": {"name": "r²SCAN", "program": "dft", "known_error": "In our tests on 21 metals, its reflectance near 633 nm missed the measured one by 4 percentage points in the median, but by 19 to 28 in copper, TiN and AuAl₂, and in an earlier test by 38 in VN."}, "notes": ["The spectrum is that of independent particles, without local fields or spin–orbit coupling. The free electrons' damping isn't calculated, but taken as 0.1 eV. The transitions between bands are smeared by 0.1 eV, and their lifetimes, which would smooth peaks and dips, are left out.", "A reflectance is a flat surface's at normal incidence, and the colour is that of its mirror reflection in daylight. They and ε are means over polarisations. The film is free-standing and has that mean ε, and the sunlight is AM1.5G. The sphere is far smaller than the wavelength, and a value for a range is a mean over photon energy.", "The lowest plasmon is taken as the first energy at which ε₁ rises through zero with an ε₂ under 2, or under 5 if that zero is sharp. The strongest peak of energy loss can lie far higher. Over 8 eV ε₁ often grazes zero, so the plasmon can be many eV wide, and another zero could have counted. Its energy hasn't been tested against measurement."], "structure": {"cell": {"a": 5.073, "b": 8.746, "c": 8.736}, "sites": [["Ta", "8h", 0, 0.1637, 0], ["Nb", "8i", 0, 0, 0.3363], ["Si", "8f", 0.25, 0.25, 0.25]], "relaxed_in": "r²SCAN", "starting_structure": "a calculated one from the Alexandria database"}, "values": {"unscreened_plasma_energy_of_free_electrons_eV": 3.41, "least_unscreened_plasma_energy_over_polarisations_eV": 3.0, "polarisation_of_plasmon_and_onset": "along a", "lowest_plasmon_eV": 20.81, "interband_onset_eV": null, "reflectance_percent": {"450 nm": 53, "550 nm": 54, "633 nm": 53, "650 nm": 53}, "permittivity_at_633_nm": {"ε1": 7.1, "ε2": 25}, "interband_ε2": {"0.5 eV": 70, "0.75 eV": 41, "1 eV": 29, "1.25 eV": 26, "1.5 eV": 26, "2 eV": 24, "3 eV": 19, "5 eV": 9.1}, "colour_CIELAB": {"L*": 78, "a*": 0, "b*": 0, "C*": 0}, "sunlight_absorbed_by_an_opaque_piece_percent": 44, "daylight_through_a_10_nm_film_percent": 18, "width_of_hyperbolic_range_eV": 0.0, "absorption_of_a_small_sphere_in_water_um2_per_um3": {"400 to 700 nm": 11, "700 to 1350 nm": 5.0}, "mean_interband_ε2_from_800_to_2500_nm": 35}, "ground_state": {"method": "r²SCAN", "program": "dft", "energy_above_hull_meV_per_atom": 30, "magnetic_order": "none"}, "notes_on_the_results": {"notes": ["The free electrons' plasma energy is 3.41 eV (4.0 along a, 3.1 along b and 3.0 along c). The plasmon is given for light polarised along a, where the crystal conducts best. That polarisation's ε₁ first rises through zero at 1.55 eV, but with an ε₂ of 18 that is too damped to count as a plasmon. The lowest zero that is sharp, or has little loss, is the plasmon at 20.81 eV.", "Up to 8 eV, the mean ε₂ of the transitions between bands has a local peak of 11 at 6.8 eV. For light polarised along a, the ε₂ of the transitions between bands is already over 1 at 0.3 eV, the lowest energy that is looked at, so no onset is given. A clear window, in which it stays under 1 just above the plasmon, is looked for only where the plasmon lies under 5 eV.", "At 633 nm, depending on the polarisation, it reflects 48% along a, 56% along b and 56% along c, a contrast of 8 points.", "The absorption of a small sphere of it in water has no strong, clear peak between 0.5 and 5 eV, but rises to 51 μm² per μm³ by 5 eV. The sphere's plasmon needs ε₁ near −3.5 and a small ε₂.", "From 3.35 eV to 4.56 eV, ε₁ is negative for one polarisation and positive for another, and that is the widest of several such stretches. But to count as hyperbolic it has to be larger in size than ε₂ in both, and no such range is 0.05 eV wide. Within that stretch it comes nearest at 4.11 eV, where ε is 2.5 + 12i along a, −2.3 + 11i along b and 0.06 + 11i along c."]}, "run_times": {"this_property": ["r²SCAN single point with independent-particle optics (6 atoms, 9×9×9 k-mesh, 81 bands, k·p interpolation between the k-points): 81 s on 4 vCPUs (AMD EPYC)."]}}